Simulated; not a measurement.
{"formula": "Sc3AuAl3Ge2", "space_group": "P-62m", "property": "electric field gradients and quadrupole couplings", "method": {"name": "r²SCAN", "program": "dft", "known_error": "These runs use's own PAW data, which differ from the ground state's."}, "notes": ["The gradients are for atoms at rest. Vzz is the tensor's principal value of largest size. A coupling is the size of eQVzz/h, for the isotope's tabulated quadrupole moment Q (Stone, IAEA, INDC(NDS)-0833, 2021).", "Spin–orbit coupling is left out, which can move the gradients at and beside Au. In our tests it moved some heavy elements' by next to nothing, and Bi's in Bi₂Se₃ by over half."], "caution": "Some of these results are doubtful; see the notes after them.", "structure": {"cell": {"a": 6.753, "c": 4.073}, "sites": [["Sc", "3f", 0.4165, 0, 0], ["Au", "1a", 0, 0, 0], ["Al", "3g", 0.7562, 0, 0.5], ["Ge", "2d", "1/3", "2/3", 0.5]], "relaxed_in": "r²SCAN", "starting_structure": "a calculated one from the Open Quantum Materials Database"}, "values": {"sites": {"Sc": {"Vzz_1e21_V_per_m2": 0.29, "asymmetry": 0.33, "isotope": "45Sc", "quadrupole_coupling_size_MHz": 1.56, "highest_NQR_line_MHz": 0.332}, "Au": {"Vzz_1e21_V_per_m2": -7.62, "asymmetry": 0.0, "Vzz_axis": "along c", "isotope": "197Au", "quadrupole_coupling_size_MHz": 101, "highest_NQR_line_MHz": 50.4}, "Al": {"Vzz_1e21_V_per_m2": -0.73, "asymmetry": 0.05, "isotope": "27Al", "quadrupole_coupling_size_MHz": 2.61, "highest_NQR_line_MHz": 0.781}, "Ge": {"Vzz_1e21_V_per_m2": -7.08, "asymmetry": 0.0, "isotope": "73Ge", "quadrupole_coupling_size_MHz": 33.6, "highest_NQR_line_MHz": 5.59}}}, "ground_state": {"method": "r²SCAN", "program": "dft", "energy_above_hull_meV_per_atom": 0, "magnetic_order": "none"}, "notes_on_the_results": {"notes": ["By Löwdin's projections in the DFT code, Au's d orbitals hold 9.50 electrons, and dxy + dx²−y² − (dxz + dyz)/2 − dz² is +0.04, with z along the axis of Vzz. These counts move charge from anions to cations, so they compare only between sites with like neighbours, and to about 0.03 electron. A positive imbalance makes Vzz more positive, but uneven p orbitals, which aren't counted, often outweigh it.", "The gradient at Au is less sure than the known error says. Those of linear gold(I) were 11 to 38% too small, and those of square-planar gold(III) up to 1.9 mm/s off, most of all where the measured one is near zero.", "At Sc, Al and Ge, a coarser mesh of k-points may change the gradient by up to a quarter, or by 0.04 × 10²¹ V/m² where it is small."]}, "run_times": {"this_property": ["r²SCAN single point with electric field gradients (9 atoms, 2,880 k-points): 79 s on 4 vCPUs (Intel Xeon).", "r²SCAN single point with electric field gradients on a coarser k-mesh as a check (9 atoms, 1,600 k-points): 37 s on 4 vCPUs (Intel Xeon).", "r²SCAN single point (9 atoms, 768 k-points): 24 s on 4 vCPUs (AMD EPYC).", "Together these used 9.3 vCPU-minutes."]}}